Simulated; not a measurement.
{"case": "Fe as an interstitial at the interface of β-Si₃N₄ on Si(111)", "method": "The results below are calculated by density functional theory, and not measured. Each follows the name of its functional. The learned potential PET-MAD relaxed 213 starting structures. From its lowest, the roomiest holes, forms found in other regions and displacements of the best, r²SCAN in our DFT code (PAW, 500 eV, Gaussian smearing of 0.1 eV) relaxed 39 to 0.02 eV/Å on a shifted 3×3 k-mesh, and gave the listed sites' values on 6×6. The slab has a dipole correction. Its two ends are held, at the distance that PET-MAD's relaxation or else the clean cell gave, unless r²SCAN's stress across it was over 0.3 GPa and so reset that. HSE06, also in our DFT code, ran on the whole cell at r²SCAN's structures. Its value is its difference from r²SCAN on 3×3, added to r²SCAN's. Taking that on 2×2 instead moves the energies and shifts that are given by up to 0.01 eV. Band edges are the bulk crystal's in the same functional, placed in the cell by the potential at its atoms. A site has spin only where a moment is given, but HSE06 also allows it on the others that have no wide gap. Nothing has spin–orbit coupling.", "check_against_measurements": "This method failed its check against measurements: at Si/SiO₂, r²SCAN missed six segregation energies from silicon's interior by 0.46 eV (root mean square), binding all five donors and acceptors 0.4 to 0.5 eV too weakly, and HSE06 did no better. Four energies that involve the oxide's interior put the dopant 2.5 to 4.6 eV too high there, and five potential steps missed measured changes in the band offset, mostly at unknown densities of dopant, by 1.06 eV, against 0.64 eV for guessing no change. No measurement tested the offsets themselves, which site is lowest, or any interface but SiO₂ on Si and on SiC.", "numerical_checks": "In 13 cases at insulators, r²SCAN single points in VASP came within 0.06 eV of our DFT code's for one segregation energy each and any shift, and a finer k-mesh moved those by up to 0.03 eV. A longer search found one lower site for that energy, of N by 0.18 eV, and a form of Se in Si that only a dense sheet can take.", "limits": "This is one ordered interface at 0 K, with one dopant atom in each cell. It has no steps, dislocations, vacancies, clusters or second phases, which can dominate a real sample, and nothing tests whether so much of the dopant would dissolve.", "interface": "Calculated figures here are r²SCAN's, unless another method is named. The slab has 32 Å of Si(111), at r²SCAN's lattice constant (a = 5.444 Å), under 14 Å of β-Si₃N₄. The β-Si₃N₄ is stretched by 1.2% in the plane. It is a (0001) film, with one cell on 2×2 of silicon's, and three more Si and two more N atoms join the two crystals. No bond dangles, and hydrogen closes both outer faces. The cell has six Si atoms that bond both to N and to the semiconductor, with which they are counted. They lie over 3.2 Å of height, and of them one has one N neighbour, two have two N neighbours and three have three N neighbours. Five N atoms each bridge two or three of them. The joint is strained, with Si–Si bonds of 2.29 to 2.52 Å and distorted angles, so a dopant can gain by easing it. Joints of 16 compositions were annealed by switching bonds under a model of springs. The learned potential PET-MAD picked and annealed eight fully bonded ones, and this was the lowest of those in r²SCAN, by 0.54 eV a cell. It is a model, and not a measured structure. It was relaxed in r²SCAN with its top free, and its outer atoms at both ends are held from then on. Two dozen coolings of 3 ps with PET-MAD, which began at 700 to 1900 K, all returned to it.", "definitions": "The segregation energy is that of the cell with Fe on the lowest site found at the interface, less that with it on the lowest found in one side's interior, both as an interstitial. It is negative where the dopant prefers the interface, which reaches from about 3.2 Å under the boundary to 2.8 Å over it. The boundary is the height at which Si, below, meets β-Si₃N₄. The energies in sites count from that lowest site at the interface. Every cell is neutral and has one dopant, so in an interior too the dopants form a sheet. Its carriers can pass to the other side, 1 to 2 nm away, so that reference isn't a bulk crystal's at a set Fermi level. The shift, or potential step, is the rise that the dopant gives to the bands of β-Si₃N₄ against those of Si, from the electrostatic potential at each side's deep atoms. An offset is the edge of β-Si₃N₄ less that of Si. Fe was also tried in place of N or Si, with DFT only where the potential put that near the lowest. Sites that replace different atoms are compared at the chemical potentials that the crystals Si and Si₃N₄ set.", "warnings": ["There is no value at a lower density, so how far the results are from a lone dopant's is untested.", "Some of these results are doubtful; see the notes after them."], "dopant_density_in_1e14_per_cm2": 1.95, "segregation_energy_eV": {"from the interior of Si": {"r2SCAN": -0.29, "HSE06": -0.45}, "from the interior of β-Si₃N₄": {"r2SCAN": null, "HSE06": null}}, "potential_step_eV": {"r2SCAN": 0.24, "HSE06": 0.28}, "lowest_site_at_the_interface": {"relaxed_in": "r2SCAN", "place": "the interface", "sort": "as an interstitial", "height_over_the_boundary_A": -1.9, "neighbours": "1 N at 1.89 Å and 4 Si at 2.27 to 2.64 Å", "largest_move_of_another_atom_A": 0.7, "moment_muB": {"r2SCAN": 2.0}}, "partition_energy_eV": {"inside β-Si₃N₄ less inside Si": {"r2SCAN": null, "HSE06": null}}, "band_offsets_eV": {"r2SCAN": {"clean": {"valence": -1.01, "conduction": 3.31}, "doped": {"valence": -0.77, "conduction": 3.55}}, "HSE06": {"clean": {"valence": -1.31, "conduction": 3.44}, "doped": {"valence": -1.03, "conduction": 3.72}}}, "over_all_sorts_of_site_in_r2SCAN": {"lowest_sort": {"at the interface": "in place of N", "inside Si": "as an interstitial", "inside β-Si₃N₄": "in place of N"}, "segregation_energy_eV": {"from the interior of Si": -0.73, "from the interior of β-Si₃N₄": -3.41}, "potential_step_eV": -0.51}, "sites": [{"relaxed_in": "r2SCAN", "place": "the interior of Si", "sort": "as an interstitial", "height_over_the_boundary_A": -14.6, "neighbours": "10 Si at 2.37 to 2.74 Å", "moment_muB": {"r2SCAN": 2.0}, "counts_as_the_interface": false, "energy_eV": {"r2SCAN": 0.29, "HSE06": 0.45}}, {"relaxed_in": "r2SCAN", "place": "the interface", "sort": "as an interstitial", "height_over_the_boundary_A": -2.6, "neighbours": "7 Si at 2.28 to 2.72 Å", "moment_muB": {"r2SCAN": 2.0}, "counts_as_the_interface": true, "energy_eV": {"r2SCAN": 0.11}, "potential_step_eV": {"r2SCAN": -0.02}}, {"relaxed_in": "r2SCAN", "place": "the interface", "sort": "as an interstitial", "height_over_the_boundary_A": -2.4, "neighbours": "1 N at 1.90 Å and 5 Si at 2.20 to 2.67 Å", "largest_move_of_another_atom_A": 0.8, "moment_muB": {"r2SCAN": 2.0}, "counts_as_the_interface": true, "energy_eV": {"r2SCAN": 0.02, "HSE06": 0.11}, "potential_step_eV": {"r2SCAN": 0.3, "HSE06": 0.37}}, {"relaxed_in": "r2SCAN", "place": "the interface", "sort": "as an interstitial", "height_over_the_boundary_A": -1.9, "neighbours": "1 N at 1.89 Å and 4 Si at 2.27 to 2.64 Å", "largest_move_of_another_atom_A": 0.7, "moment_muB": {"r2SCAN": 2.0}, "counts_as_the_interface": true, "energy_eV": {"r2SCAN": 0.0, "HSE06": 0.0}, "potential_step_eV": {"r2SCAN": 0.24, "HSE06": 0.28}}, {"relaxed_in": "r2SCAN", "place": "the interface", "sort": "as an interstitial", "height_over_the_boundary_A": -1.5, "neighbours": "5 Si at 2.28 to 2.50 Å", "moment_muB": {"r2SCAN": 2.0}, "counts_as_the_interface": true, "energy_eV": {"r2SCAN": 0.18}, "potential_step_eV": {"r2SCAN": -0.14}}, {"relaxed_in": "r2SCAN", "place": "the interface", "sort": "in place of N", "height_over_the_boundary_A": -1.0, "neighbours": "3 Si at 2.26 to 2.41 Å and 1 N at 2.31 Å", "replaces_atom": 165, "moved_off_that_site_A": 1.0, "moment_muB": {"r2SCAN": 3.0}, "counts_as_the_interface": true, "energy_eV": {"r2SCAN": -0.43, "HSE06": -0.75}, "potential_step_eV": {"r2SCAN": -0.51, "HSE06": -0.6}}, {"relaxed_in": "r2SCAN", "place": "the interior of β-Si₃N₄", "sort": "as an interstitial", "height_over_the_boundary_A": 5.6, "neighbours": "6 N at 2.46 to 2.53 Å", "moment_muB": {"r2SCAN": 2.5}, "counts_as_the_interface": false, "energy_eV": {"r2SCAN": 3.26}, "raises_the_upper_ends_levels_against_the_lowers_by_eV": {"r2SCAN": -2.28}}, {"relaxed_in": "r2SCAN", "place": "the interior of β-Si₃N₄", "sort": "in place of N", "height_over_the_boundary_A": 6.4, "neighbours": "3 Si at 2.08 to 2.28 Å and 3 N at 2.28 to 2.30 Å", "replaces_atom": 118, "moved_off_that_site_A": 1.2, "moment_muB": {"r2SCAN": 1.0}, "counts_as_the_interface": false, "energy_eV": {"r2SCAN": 2.97}}, {"relaxed_in": "r2SCAN", "place": "the interior of β-Si₃N₄", "sort": "as an interstitial", "height_over_the_boundary_A": 7.1, "neighbours": "6 N at 2.47 to 2.52 Å", "moment_muB": {"r2SCAN": 2.4}, "counts_as_the_interface": false, "energy_eV": {"r2SCAN": 3.36}, "raises_the_upper_ends_levels_against_the_lowers_by_eV": {"r2SCAN": -2.25}}], "change_in_an_electrons_potential_energy": {"about": "In r²SCAN, with the dopant on that lowest site: the median over the other atoms in slices of 4 Å, against the deep atoms of Si.", "height_over_the_boundary_A": [-31, -26, -22, -18, -14, -9, -6, -2, 2, 6, 10, 13], "eV": [0.0, 0.0, 0.0, 0.0, 0.0, -0.01, -0.03, 0.01, 0.21, 0.24, 0.24, 0.24]}, "why_null": ["For r²SCAN's segregation energy from β-Si₃N₄, HSE06's segregation energy from β-Si₃N₄, r²SCAN's partition energy and HSE06's partition energy: inside β-Si₃N₄ the dopant trades charge with Si, so that its energy there is largely that of charging the slab, and depends on its depth."], "structures": {"about": "Cartesian positions in Å, both relaxed in r²SCAN. The doped one has the lowest site at the interface, and began from PET-MAD's relaxed structure. Atoms count from 1.", "cell": [[7.6995, 0.0, 0.0], [-3.8497, 6.668, 0.0], [0.0, 0.0, 61.1867]], "boundary_z": 39.87, "held_atoms": [73, 74, 75, 76, 77, 78, 79, 80, 81, 82, 83, 84, 141, 142, 143, 144, 145, 146, 147, 148, 149, 150, 151, 152, 153, 154, 155, 156, 157, 158, 159, 160], "clean": ["Si 3.750 6.502 36.898", "Si 1.834 3.256 37.128", "Si -1.884 3.463 36.876", "Si 4.065 0.422 37.295", "Si 0.085 4.709 36.473", "Si 3.756 4.308 36.188", "Si 5.876 1.226 36.055", "Si 1.916 1.044 36.370", "Si 0.034 4.540 34.046", "Si 3.810 4.381 33.852", "Si 5.803 1.128 33.760", "Si 1.950 1.069 33.980", "Si 3.827 2.180 33.062", "Si 1.927 5.553 33.076", "Si -1.929 5.529 33.172", "Si 0.065 2.290 33.196", "Si 3.839 2.201 30.722", "Si 1.928 5.550 30.732", "Si -1.918 5.542 30.802", "Si 0.041 2.255 30.815", "Si 0.018 0.019 30.022", "Si 1.936 3.336 29.940", "Si -1.910 3.323 30.006", "Si -0.007 6.646 29.961", "Si 0.014 0.008 27.652", "Si 1.931 3.332 27.596", "Si -1.912 3.328 27.642", "Si -0.001 6.655 27.609", "Si 0.001 4.437 26.823", "Si 3.866 4.452 26.853", "Si 5.783 1.106 26.852", "Si 1.930 1.107 26.827", "Si 0.003 4.440 24.470", "Si 3.862 4.448 24.491", "Si 5.783 1.108 24.491", "Si 1.929 1.107 24.473", "Si 3.858 2.223 23.704", "Si 1.933 5.554 23.701", "Si -1.920 5.554 23.686", "Si 0.004 2.217 23.690", "Si 3.857 2.222 21.344", "Si 1.932 5.554 21.342", "Si -1.921 5.554 21.332", "Si 0.004 2.219 21.334", "Si -3.846 6.665 20.548", "Si 1.930 3.332 20.555", "Si -1.921 3.331 20.549", "Si 3.856 -0.001 20.555", "Si -3.847 6.666 18.192", "Si 1.929 3.332 18.197", "Si -1.921 3.332 18.193", "Si 3.855 -0.001 18.197", "Si 0.004 4.444 17.411", "Si 3.853 4.443 17.407", "Si 5.778 1.110 17.407", "Si 1.929 1.110 17.410", "Si 0.003 4.444 15.053", "Si 3.852 4.444 15.051", "Si 5.777 1.110 15.050", "Si 1.928 1.110 15.052", "Si 3.852 2.222 14.265", "Si 1.927 5.556 14.265", "Si -1.923 5.556 14.266", "Si 0.002 2.222 14.266", "Si 3.851 2.222 11.908", "Si 1.926 5.556 11.908", "Si -1.924 5.556 11.909", "Si 0.001 2.222 11.909", "Si -3.849 6.668 11.123", "Si 1.925 3.334 11.122", "Si -1.924 3.334 11.123", "Si 0.001 6.668 11.123", "Si 0.000 0.000 8.771", "Si 1.925 3.334 8.771", "Si -1.925 3.334 8.771", "Si 3.850 0.000 8.771", "Si 0.000 4.445 7.985", "Si 3.850 4.445 7.985", "Si 5.775 1.111 7.985", "Si 1.925 1.111 7.985", "H 0.000 4.445 6.500", "H 3.850 4.445 6.500", "H 5.775 1.111 6.500", "H 1.925 1.111 6.500", "N -0.601 5.926 40.351", "Si 1.660 0.026 40.510", "Si -0.329 4.212 40.524", "Si 4.643 0.295 40.396", "N 1.841 1.785 40.520", "N -1.924 3.444 40.427", "N 2.351 6.130 40.413", "N 3.290 3.790 41.828", "Si 4.868 3.040 41.846", "Si 3.110 5.524 41.881", "Si 1.897 2.754 41.949", "N 4.636 1.298 41.854", "N -2.985 6.196 41.982", "N 0.486 3.797 42.011", "N -0.580 5.993 43.371", "Si 1.681 0.035 43.406", "Si -0.401 4.257 43.404", "Si 4.672 0.362 43.332", "N 1.861 1.775 43.391", "N -1.989 3.513 43.326", "N 2.256 6.024 43.329", "N 3.257 3.786 44.790", "Si 4.857 3.077 44.784", "Si 3.063 5.522 44.795", "Si 1.855 2.746 44.830", "N 4.685 1.336 44.786", "N -3.041 6.238 44.834", "N 0.427 3.757 44.846", "N -0.599 6.004 46.270", "Si 1.652 0.035 46.279", "Si -0.407 4.268 46.277", "Si 4.655 0.375 46.244", "N 1.832 1.775 46.274", "N -2.002 3.548 46.244", "N 2.226 6.023 46.242", "N 3.245 3.786 47.701", "Si 4.844 3.085 47.691", "Si 3.049 5.521 47.696", "Si 1.842 2.749 47.714", "N 4.672 1.344 47.695", "N -3.055 6.238 47.717", "N 0.419 3.768 47.722", "N -0.608 6.008 49.181", "Si 1.641 0.042 49.166", "Si -0.417 4.271 49.164", "Si 4.650 0.377 49.149", "N 1.816 1.782 49.157", "N -2.011 3.550 49.142", "N 2.221 6.024 49.141", "N 3.239 3.787 50.614", "Si 4.837 3.082 50.588", "Si 3.050 5.524 50.590", "Si 1.830 2.755 50.600", "N 4.668 1.338 50.598", "N -3.054 6.247 50.609", "N 0.404 3.774 50.611", "N -0.613 6.010 52.189", "Si 1.636 0.048 52.069", "Si -0.424 4.271 52.068", "Si 4.649 0.376 52.059", "N 1.835 1.779 52.029", "N -2.022 3.577 52.020", "N 2.199 6.006 52.019", "N 3.236 3.788 53.620", "Si 4.842 3.139 53.479", "Si 2.994 5.503 53.480", "Si 1.870 2.722 53.487", "N 4.684 1.425 53.425", "N -3.141 6.222 53.433", "N 0.465 3.716 53.435", "H 5.633 3.572 54.653", "H 2.220 5.972 54.652", "H 1.851 1.821 54.662", "H 4.389 0.978 54.283", "H -2.613 6.195 54.294", "H 0.223 4.189 54.295", "Si 3.565 6.655 39.203", "Si 0.991 2.719 39.279", "Si 5.759 2.483 38.946", "N -0.389 1.714 38.982", "N 4.589 1.159 38.896"], "doped": ["Si 3.479 6.343 36.820", "Si 1.705 3.105 36.834", "Si -2.154 3.193 36.742", "Si 3.630 -0.134 36.601", "Si -0.201 4.258 36.041", "Si 3.591 4.203 35.949", "Si 5.571 0.956 35.907", "Si 1.560 0.834 36.074", "Si -0.149 4.300 33.662", "Si 3.667 4.269 33.608", "Si 5.633 0.965 33.576", "Si 1.736 0.962 33.693", "Si 3.671 2.047 32.853", "Si 1.761 5.405 32.830", "Si -2.091 5.408 32.890", "Si -0.145 2.091 32.831", "Si 3.686 2.073 30.494", "Si 1.774 5.416 30.477", "Si -2.072 5.419 30.520", "Si -0.139 2.098 30.479", "Si -0.141 -0.133 29.716", "Si 1.783 3.201 29.685", "Si -2.080 3.199 29.723", "Si -0.153 6.526 29.703", "Si -0.125 -0.118 27.355", "Si 1.799 3.216 27.334", "Si -2.057 3.217 27.360", "Si -0.132 6.547 27.346", "Si -0.130 4.327 26.562", "Si 3.727 4.333 26.559", "Si 5.649 0.996 26.572", "Si 1.798 0.994 26.557", "Si -0.110 4.345 24.204", "Si 3.744 4.348 24.203", "Si 5.667 1.013 24.212", "Si 1.817 1.011 24.201", "Si 3.745 2.126 23.420", "Si 1.818 5.461 23.422", "Si -2.030 5.460 23.414", "Si -0.107 2.125 23.418", "Si 3.763 2.143 21.062", "Si 1.837 5.477 21.063", "Si -2.012 5.477 21.057", "Si -0.088 2.142 21.061", "Si -3.936 6.590 20.274", "Si 1.840 3.257 20.277", "Si -2.010 3.256 20.273", "Si 3.765 -0.077 20.274", "Si -3.917 6.607 17.917", "Si 1.858 3.273 17.918", "Si -1.992 3.273 17.916", "Si 3.783 -0.061 17.916", "Si -0.064 4.387 17.131", "Si 3.785 4.387 17.130", "Si 5.710 1.053 17.129", "Si 1.860 1.053 17.131", "Si -0.046 4.404 14.773", "Si 3.804 4.403 14.773", "Si 5.729 1.070 14.772", "Si 1.879 1.070 14.773", "Si 3.806 2.183 13.986", "Si 1.881 5.517 13.986", "Si -1.969 5.518 13.987", "Si -0.044 2.184 13.986", "Si 3.824 2.200 11.629", "Si 1.899 5.534 11.629", "Si -1.950 5.534 11.630", "Si -0.025 2.200 11.629", "Si -3.873 6.648 10.843", "Si 1.902 3.314 10.843", "Si -1.948 3.314 10.843", "Si -0.023 6.648 10.843", "Si 0.000 0.000 8.491", "Si 1.925 3.334 8.491", "Si -1.925 3.334 8.491", "Si 3.850 0.000 8.491", "Si 0.000 4.445 7.705", "Si 3.850 4.445 7.705", "Si 5.775 1.111 7.705", "Si 1.925 1.111 7.705", "H 0.000 4.445 6.220", "H 3.850 4.445 6.220", "H 5.775 1.111 6.220", "H 1.925 1.111 6.220", "N -0.577 5.994 40.367", "Si 1.647 0.022 40.488", "Si -0.264 4.291 40.516", "Si 4.633 0.409 40.452", "N 1.767 1.786 40.525", "N -1.851 3.552 40.442", "N 2.327 6.197 40.411", "N 3.305 3.820 41.785", "Si 4.902 3.103 41.846", "Si 3.101 5.558 41.867", "Si 1.913 2.781 41.935", "N 4.665 1.365 41.924", "N -2.984 6.209 41.969", "N 0.531 3.855 42.000", "N -0.562 6.033 43.370", "Si 1.691 0.060 43.391", "Si -0.373 4.300 43.398", "Si 4.692 0.402 43.362", "N 1.868 1.803 43.378", "N -1.963 3.562 43.332", "N 2.267 6.049 43.331", "N 3.276 3.807 44.778", "Si 4.880 3.107 44.786", "Si 3.080 5.543 44.790", "Si 1.871 2.769 44.823", "N 4.708 1.366 44.810", "N -3.026 6.262 44.824", "N 0.447 3.786 44.841", "N -0.583 6.026 46.269", "Si 1.666 0.054 46.273", "Si -0.389 4.290 46.276", "Si 4.672 0.395 46.254", "N 1.844 1.795 46.267", "N -1.986 3.573 46.249", "N 2.242 6.038 46.241", "N 3.257 3.799 47.697", "Si 4.857 3.101 47.693", "Si 3.062 5.533 47.694", "Si 1.853 2.762 47.712", "N 4.686 1.359 47.703", "N -3.042 6.253 47.711", "N 0.432 3.783 47.722", "N -0.600 6.017 49.181", "Si 1.649 0.051 49.163", "Si -0.408 4.280 49.165", "Si 4.659 0.385 49.151", "N 1.824 1.791 49.154", "N -2.002 3.561 49.146", "N 2.230 6.032 49.139", "N 3.243 3.791 50.614", "Si 4.841 3.086 50.588", "Si 3.053 5.527 50.589", "Si 1.834 2.759 50.601", "N 4.672 1.342 50.600", "N -3.051 6.252 50.605", "N 0.409 3.778 50.612", "N -0.613 6.010 52.189", "Si 1.636 0.048 52.069", "Si -0.424 4.271 52.068", "Si 4.649 0.376 52.059", "N 1.835 1.779 52.029", "N -2.022 3.577 52.020", "N 2.199 6.006 52.019", "N 3.236 3.788 53.620", "Si 4.842 3.139 53.479", "Si 2.994 5.503 53.480", "Si 1.870 2.722 53.487", "N 4.684 1.425 53.425", "N -3.141 6.222 53.433", "N 0.465 3.716 53.435", "H 5.633 3.572 54.653", "H 2.220 5.972 54.652", "H 1.851 1.821 54.662", "H 4.389 0.978 54.283", "H -2.613 6.195 54.295", "H 0.223 4.189 54.295", "Si 3.507 6.677 39.161", "Si 0.968 2.673 39.216", "Si 5.735 2.581 38.984", "N -0.448 1.733 38.900", "N 4.486 1.471 39.153", "Fe 3.023 1.584 37.959"]}, "notes_on_the_results": {"warnings": ["At the interface r²SCAN puts Fe 0.43 eV lower in place of N, so the main values aren't those of its lowest site."]}, "run_times": ["r²SCAN relaxation in our DFT code, 56 runs (165 to 166 atoms): 91 to 1,211 s each on 16 vCPUs (AMD EPYC).", "search of the dopant's sites with the learned potential PET-MAD (165 atoms): 753 s on 16 vCPUs (AMD EPYC).", "r²SCAN single point in our DFT code, 13 runs (2 to 166 atoms): 4 to 226 s each on 16 vCPUs (AMD EPYC).", "r²SCAN single point in our DFT code, 9 runs (165 to 166 atoms): 257 to 473 s each on 32 vCPUs (AMD EPYC).", "HSE06 single point in our DFT code, 8 runs (2 to 166 atoms): 7 to 459 s each on 16 vCPUs (AMD EPYC).", "run in our DFT code that needed a larger machine (166 atoms): 429 s on 32 vCPUs (AMD EPYC).", "HSE06 single point in our DFT code (166 atoms): 446 s on 60 vCPUs (Intel Xeon).", "HSE06 single point in our DFT code, 3 runs (165 to 166 atoms): 334 to 498 s each on 32 vCPUs (AMD EPYC).", "r²SCAN band edges of a bulk crystal in our DFT code, 4 runs (2 to 14 atoms): 4 to 10 s each on 16 vCPUs (AMD EPYC).", "HSE06 band edges of a bulk crystal in our DFT code, 2 runs (2 to 14 atoms): 6 to 14 s each on 16 vCPUs (AMD EPYC)."]}